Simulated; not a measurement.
{"formula": "Li2InSn", "space_group": "Pmmn", "property": "orbital make-up of the electronic states", "method": {"name": "r²SCAN, with Löwdin's projections of the states", "program": "our DFT code", "known_error": "In our tests on 61 crystals, our DFT code and VASP agreed within 0.05 eV on a centre and 1 point on a share nine times in ten, but another choice of orbitals often changes a share by 10 to 60% of itself, and typically moves a centre by 0.1 eV, or by 0.3 for an early metal's d and 0.7 for a metal's p."}, "notes": ["Our DFT code projects the states on free atoms' orbitals, made orthogonal by Löwdin's method, and our own script averages over energy, so counts and shares are approximate.", "A shell's centre is the mean energy of the middle 80% of its filled states, over all its element's atoms, and its marks are the means around their 10% and 90% points. Its count includes its share of the bonds, so a formally empty shell has one too.", "Energies are from the Fermi level, and states are counted down to −17 eV. A shell may have gaps between its marks, so its centre is a mean and needn't be a level. Weight in a distant band can pull a mark far out, and the centre too.", "Densities of states are of both spins, and are converged to about 5%, except beside narrow peaks and in dips. Those at the Fermi level are averaged over about 0.1 eV, so beside a steep edge they take in its tail.", "The rest of the states lies in shells that aren't named, such as most elements' outer s, or in no orbital, as between the atoms. Most metals' empty p shells aren't projected on, so their neighbours' counts and shares take in part of that weight.", "These states are calculated without spin–orbit coupling, which would split In 5p and Sn 5p."], "structure": {"origin_choice": 2, "cell": {"a": 4.787, "b": 6.561, "c": 5.084}, "sites": [["Li", "4e", 0.25, 0.0009, 0.1777], ["In", "2a", 0.25, 0.25, 0.6825], ["Sn", "2b", 0.25, 0.75, 0.6953]], "relaxed_in": "r²SCAN", "starting_structure": "a calculated one from the Open Quantum Materials Database"}, "values": {"filled_shells": {"In 5s": {"electrons_per_atom": 1.4, "centre_eV": -5.39, "lower_mark_eV": -8.5, "upper_mark_eV": -1.5}, "In 5p": {"electrons_per_atom": 2.3, "centre_eV": -2.88, "lower_mark_eV": -7.7, "upper_mark_eV": -0.7}, "Sn 5s": {"electrons_per_atom": 1.5, "centre_eV": -7.26, "lower_mark_eV": -9.1, "upper_mark_eV": -2.9}, "Sn 5p": {"electrons_per_atom": 3.1, "centre_eV": -2.54, "lower_mark_eV": -5.7, "upper_mark_eV": -0.6}}, "states_at_the_fermi_level_per_eV_per_atom": 0.22, "mean_states_per_eV_per_atom_in_ranges_from_the_fermi_level": {"−1.5 to 0 eV": 0.29, "−0.3 to 0 eV": 0.24, "0 to 0.3 eV": 0.23, "0 to 1.5 eV": 0.28}, "shares_at_the_fermi_level_percent": {"Sn 5p": 41, "In 5p": 32, "In 5s": 14, "Sn 5s": 6, "the rest": 8}, "states_at_the_fermi_level_per_eV_per_atom_of_its_element": {"In 5s": 0.12, "In 5p": 0.27, "Sn 5s": 0.05, "Sn 5p": 0.36}}, "ground_state": {"method": "r²SCAN", "program": "our DFT code", "energy_above_hull_meV_per_atom": 9, "magnetic_order": "none"}, "notes_on_the_results": {"notes": ["Within 1.5 eV of the Fermi level the density of states, per eV and atom and averaged over about 0.1 eV, is highest (0.40) at +0.50 eV. Within 1.5 eV of the Fermi level it is lowest (0.18) at +0.90 eV."]}, "run_times": {"this_property": ["Our DFT code, r²SCAN single point with density of states (8 atoms, 336 k-points, 1,820-point k-mesh for the density of states): 13 s on 16 vCPUs (Intel Xeon)."]}}